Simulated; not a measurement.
{"formula": "Na4SiO4", "space_group": "P-1", "property": "elastic stiffness", "method": {"name": "r²SCAN, from the stresses under strains of about 1% with the atoms relaxed, at 0 K", "program": "dft", "known_error": "In our tests of r²SCAN on semiconductors and insulators without moments, the bulk modulus was typically 6% from the measured one (167 crystals), and the shear modulus 4%, mostly too high (57)."}, "notes": ["The constants are the independent ones, in Voigt's notation, with x along a and y in the plane of a and b.", "The first three moduli are a polycrystal's, as Hill's means of Reuss's and Voigt's bounds, and they give the sound speeds and the Debye temperature. The hydrostatic bulk modulus is a single crystal's, in the limit of zero pressure. The minimum conductivity is Cahill's estimate of what vibrations alone would carry in the same solid fully disordered, at high temperature, and isn't the crystal's.", "An elastically stable crystal can still have unstable vibrations.", "The remaining notes are on the crystal's structure and ground state.", "The gap in r²SCAN is typically 20 to 30% too narrow, by our tests."], "values": {"bulk_modulus_GPa": 64.9, "shear_modulus_GPa": 35.1, "young_modulus_GPa": 89.1, "poisson_ratio": 0.27, "elastically_stable": true, "elastic_constants_GPa": {"C11": 120, "C12": 36.0, "C13": 40.5, "C22": 119, "C23": 45.5, "C33": 106, "C44": 32.3, "C55": 38.9, "C66": 37.2, "C14": -4.7, "C15": 10.9, "C16": -2.0, "C24": 9.3, "C25": 5.4, "C26": 3.8, "C34": -11.8, "C35": -1.1, "C36": 4.3, "C45": -0.2, "C46": 4.2, "C56": -1.1}, "density_g_per_cm3": 2.69, "hydrostatic_bulk_modulus_GPa": 64.4, "bulk_modulus_bounds_GPa": [64.4, 65.5], "shear_modulus_bounds_GPa": [33.6, 36.6], "universal_anisotropy_index": 0.47, "bulk_over_shear_modulus": 1.85, "young_moduli_along_x_y_z_GPa": [98.1, 88.8, 74.9], "linear_compressibilities_along_x_y_z_per_TPa": [5.25, 4.68, 5.61], "longitudinal_sound_speed_km_per_s": 6.44, "transverse_sound_speed_km_per_s": 3.61, "mean_sound_speed_km_per_s": 4.02, "debye_temperature_K": 514, "minimum_lattice_thermal_conductivity_W_per_m_K": 1.4}, "measured": ["Measured: density 2.5 g/cm³."], "structure": {"cell": {"a": 5.554, "b": 5.561, "c": 8.387, "alpha": 71.81, "beta": 80.85, "gamma": 67.52}, "sites": [["Na", "2i", 0.2315, 0.4825, 0.0622], ["Na", "2i", 0.2362, 0.597, 0.67], ["Na", "2i", 0.2566, 0.2357, 0.4814], ["Na", "2i", 0.2665, 0.0457, 0.8901], ["Si", "2i", 0.2242, 0.843, 0.252], ["O", "2i", 0.0419, 0.15, 0.1479], ["O", "2i", 0.0414, 0.6534, 0.3061], ["O", "2i", 0.3537, 0.8466, 0.4129], ["O", "2i", 0.4638, 0.7089, 0.1255]], "relaxed_in": "r²SCAN", "starting_structure": "a calculated one from the Materials Project"}, "ground_state": {"method": "r²SCAN", "program": "dft", "energy_above_hull_meV_per_atom": 0, "magnetic_order": "none"}, "run_times": {"this_property": ["r²SCAN relaxation in a fixed cell for the elastic constants, 13 runs (18 atoms, 90 k-points): from 16 s (2 steps) to 1.9 min (4 steps) on 4 vCPUs, summing to 11 min."]}}